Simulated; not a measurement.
{"formula": "Ca2CuIn8", "space_group": "P4/mmm", "property": "relaxed structure and formation energy", "method": {"name": "r²SCAN", "program": "dft", "known_error": "On alloys and other crystals with few anions or none in our tests, it missed measured formation enthalpies by 0.05 eV per atom and volumes by 1.5% on average. Its competing phases and elements may have used any of our builds. Put on one zero, their energies agreed within 0.13 meV per atom in nine of ten, but about one magnetic run in fifty ended in another state."}, "notes": ["A learned potential took the relaxation's first steps, and DFT finished it. No distortion of lower symmetry was looked for, except any that an order of spins or orbitals brings, so the crystal may be unstable against one.", "The hull is built from a list of measured and predicted phases of these elements, in the same method. Most of those were relaxed by a learned potential and then loosely by DFT, which in a few left the potential's cell as it was.", "In our tests the cohesive energies of 22 transition metals missed by 0.4 eV per atom on average, and a compound carries its elements' errors in proportion.", "The states at the Fermi level are averaged over about 0.1 eV.", "A label such as In1 counts that element's sites, in the structure's order.", "The formation energy is relative to fcc Ca, fcc Cu and tetragonal In.", "Our list of phases has no other structure of this formula, so none was compared."], "values": {"formation_energy_eV_per_atom": -0.315, "energy_above_hull_meV_per_atom": 30, "cohesive_energy_eV_per_atom": 2.79, "band_gap_eV": 0.0, "states_at_fermi_level_per_eV_per_atom": 0.4, "unenhanced_sommerfeld_coefficient_mJ_per_K2_per_mol_of_atoms": 0.95, "density_g_per_cm3": 6.6, "volume_Å3_per_atom": 24.3, "magnetic_order": "none", "dimensions_of_bonding": 3, "is_polar": false, "nearest_neighbours_Å": {"Cu–In": 2.78, "In–In": 2.99, "Ca–In": 3.25}, "neighbours": {"Ca": "12 In (4 at 3.25, 4 at 3.30 and 4 at 3.32 Å)", "Cu": "8 In at 2.78 Å [cube]", "In1": "4 Ca at 3.30 Å and 8 In (4 at 3.32 and 4 at 3.35 Å) [cuboctahedron]", "In2": "8 In (4 at 3.20 and 4 at 3.35 Å) and 4 Ca at 3.32 Å [cuboctahedron]", "In3": "2 Cu at 2.78 Å, 7 In (1 at 2.99, 2 at 3.20 and 4 at 3.32 Å) and 2 Ca at 3.25 Å"}, "shortest_distances_of_other_pairs_Å": {"Ca–Cu": 3.74}, "lowest_mixture_of_other_formulas": [{"formula": "CaIn2", "space_group": "P6_3/mmc", "share_of_atoms": 0.545, "formation_energy_eV_per_atom": -0.594, "structure_is_from": "the Materials Project"}, {"formula": "CuIn2", "space_group": "Fm-3m", "share_of_atoms": 0.273, "formation_energy_eV_per_atom": -0.078, "structure_is_by_analogy": true}, {"formula": "In", "share_of_atoms": 0.182}], "energy_above_that_mixture_meV_per_atom": 30}, "structure": {"cell": {"a": 4.697, "c": 12.119}, "sites": [["Ca", "2g", 0, 0, 0.309], ["Cu", "1a", 0, 0, 0], ["In", "2e", 0, 0.5, 0.5], ["In", "2h", 0.5, 0.5, 0.3031], ["In", "4i", 0, 0.5, 0.1233]], "relaxed_in": "r²SCAN", "before_relaxation": {"source": "a calculated one from the Alexandria database", "space_group": "P4/mmm", "cell": {"a": 4.795, "c": 12.109}, "sites": [["Ca", "2g", 0, 0, 0.3098], ["Cu", "1a", 0, 0, 0], ["In", "2e", 0, 0.5, 0.5], ["In", "2h", 0.5, 0.5, 0.3033], ["In", "4i", 0, 0.5, 0.1246]]}}, "notes_on_the_results": {"notes": ["The relaxed crystal is itself among the listed phases, one from Alexandria.", "No lower state came from starting with parallel or opposed spins."]}, "run_times": {"relaxation_and_ground_state": ["The learned potential PET-MAD, first guess at the structure, which DFT may not use (11 atoms): 14 s on 4 vCPUs (Intel Xeon).", "r²SCAN single point, 8 runs (11 atoms): from 10 s (128 k-points, light settings) to 36 s (128 k-points, spin-polarised, light settings) on 4 vCPUs (AMD EPYC), summing to 2.5 min.", "r²SCAN single point, 2 runs (22 atoms, 64 k-points, spin-polarised, light settings): 17 to 25 s each on 16 vCPUs (AMD EPYC).", "r²SCAN relaxation, 2 runs (11 atoms, 4 steps): 9 s (144 k-points) and 10 s (324 k-points) on 16 vCPUs (AMD EPYC).", "r²SCAN single point with band energies (11 atoms, 196 k-points, bands at 104 k-points): 13 s on 16 vCPUs (AMD EPYC).", "Together these used 31 vCPU-minutes."]}}